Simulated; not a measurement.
{"formula": "CoNiRh4", "space_group": "C2/m", "property": "relaxed structure and formation energy", "method": {"name": "r²SCAN", "program": "dft", "known_error": "On magnetic metals in our tests, it missed measured formation enthalpies by 0.08 eV per atom and volumes by 2% on average. Its competing phases and elements may have used any of our builds. Put on one zero, their energies agreed within 0.13 meV per atom in nine of ten, but about one magnetic run in fifty ended in another state."}, "notes": ["A learned potential took the relaxation's first steps, and DFT finished it. No distortion of lower symmetry was looked for, except any that an order of spins or orbitals brings, so the crystal may be unstable against one.", "The hull is built from a list of measured and predicted phases of these elements, in the same method. Most of those were relaxed by a learned potential and then loosely by DFT, which in a few left the potential's cell as it was.", "In our tests the cohesive energies of 22 transition metals missed by 0.4 eV per atom on average, and a compound carries its elements' errors in proportion.", "The states at the Fermi level are averaged over about 0.1 eV.", "A label such as Rh1 counts that element's sites, in the structure's order.", "The formation energy is relative to ferromagnetic fcc Co (lower in r²SCAN than its usual form), ferromagnetic fcc Ni and fcc Rh.", "Our list of phases has no other structure of this formula, so none was compared.", "r²SCAN puts the magnetic metals Cr, Fe and Co too low in energy beside many of their compounds, so one that has been made can seem unstable, most of all where that element is among its competing phases. In our tests, the formation energies of CoSb, Co₂P, Zr₂Co, HfCo₂, FeGe, FeSi and Cr₃Si lay about 0.1 to 0.2 eV per atom above measured ones, but those of Pt's alloys with Cr or Fe (CrPt₃, FePt, FePt₃ and Fe₃Pt) lay about as far below.", "The calculation leaves out spin–orbit coupling, which is strong on Rh, and can change or remove the moments, and with them the order and any gap.", "r²SCAN can give a metal moments that are too large, or that the real one lacks, and can choose the wrong order."], "caution": "Some of these results are doubtful; see the notes after them.", "structure": {"cell": {"a": 8.382, "b": 3.66, "c": 5.343, "beta": 108.71}, "sites": [["Co", "2a", 0, 0, 0], ["Ni", "2c", 0, 0, 0.5], ["Rh", "4i", 0.337, 0, 0.169], ["Rh", "4i", 0.3377, 0, 0.669]], "relaxed_in": "r²SCAN", "before_relaxation": {"source": "a calculated one from the Alexandria database", "space_group": "C2/m", "cell": {"a": 8.436, "b": 3.704, "c": 5.376, "beta": 108.59}, "sites": [["Co", "2a", 0, 0, 0], ["Ni", "2c", 0, 0, 0.5], ["Rh", "4i", 0.335, 0, 0.167], ["Rh", "4i", 0.338, 0, 0.6695]]}}, "values": {"formation_energy_eV_per_atom": 0.049, "energy_above_hull_meV_per_atom": 58, "cohesive_energy_eV_per_atom": 5.14, "band_gap_eV": 0.0, "states_at_fermi_level_per_eV_per_atom": 1.28, "unenhanced_sommerfeld_coefficient_mJ_per_K2_per_mol_of_atoms": 3.02, "density_g_per_cm3": 11.32, "volume_Å3_per_atom": 12.94, "magnetic_order": "antiferromagnetic", "kind_of_order_is_decided_in_this_method": true, "net_moment_μB_per_formula_unit": 0.0, "dimensions_of_bonding": 3, "is_polar": false, "nearest_neighbours_Å": {"Rh–Rh": 2.58, "Co–Rh": 2.6, "Ni–Rh": 2.61}, "neighbours": {"Co": "10 Rh (4 at 2.60, 4 at 2.61 and 2 at 2.68 Å) and 2 Ni at 2.67 Å [cuboctahedron]", "Ni": "10 Rh (8 at 2.61 and 2 at 2.68 Å) and 2 Co at 2.67 Å [cuboctahedron]", "Rh1": "7 Rh (1 at 2.58, 4 at 2.66 and 2 at 2.67 Å), 2 Ni at 2.61 Å and 3 Co (2 at 2.61 and 1 at 2.68 Å) [cuboctahedron]", "Rh2": "7 Rh (1 at 2.58, 4 at 2.66 and 2 at 2.67 Å), 2 Co at 2.60 Å and 3 Ni (2 at 2.61 and 1 at 2.68 Å) [cuboctahedron]"}, "shortest_distances_of_other_pairs_Å": {"Co–Co": 3.66, "Ni–Ni": 3.66}, "lowest_mixture_of_other_formulas": [{"formula": "Rh", "share_of_atoms": 0.482}, {"formula": "Co7Rh6", "space_group": "R-3m", "share_of_atoms": 0.309, "formation_energy_eV_per_atom": -0.029, "structure_is_from": "our own calculations"}, {"formula": "Ni4Rh", "space_group": "I4/m", "share_of_atoms": 0.208, "formation_energy_eV_per_atom": -0.002, "structure_is_from": "Alexandria"}], "energy_above_that_mixture_meV_per_atom": 58}, "notes_on_the_results": {"notes": ["In its magnetic order, a distortion shifts atoms by up to 0.01 Å, which is averaged out in the structure that is given."]}, "run_times": {"relaxation_and_ground_state": ["The learned potential PET-OMat, first guess at the structure, which DFT may not use (6 atoms): 9 s on 4 vCPUs (AMD EPYC).", "r²SCAN single point, 5 runs (6 atoms): from 11 s (576 k-points, light settings) to 27 s (576 k-points, spin-polarised, light settings) on 4 vCPUs (AMD EPYC), summing to 96 s.", "r²SCAN single point, 14 runs (spin-polarised): from 13 s (12 atoms, 288 k-points, light settings) to 92 s (24 atoms, 360 k-points) on 16 vCPUs, summing to 6.8 min.", "r²SCAN relaxation, 5 runs (spin-polarised): from 17 s (6 atoms, 480 k-points, 6 steps) to 50 s (24 atoms, 120 k-points, 6 steps) on 16 vCPUs, summing to 2.5 min.", "r²SCAN single point with band energies (24 atoms, 360 k-points, bands at 218 k-points, spin-polarised): 2.3 min on 16 vCPUs (AMD EPYC).", "Together these used 3.2 vCPU-hours."]}}